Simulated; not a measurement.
{"material": "amorphous SiO₂/largely crystalline HfO₂ with an oxide layer of 75% Al and 25% Ga", "family": "dipole layers between amorphous silica and largely crystalline hafnia", "design": {"dopant": "Ga", "codopant": "Al", "share": 75}, "added_cations_1e14_per_cm2": {"Al": 5.44, "Ga": 1.81}, "method": "Learned potentials made this structure. NEP89 quenched the two films, and PET-MAD relaxed them, and then, with every mass set to 25 u, melted the middle of the stack at 5000 K, held it at 3200 K for 4.5 ps, cooled it to 1400 K in 9 ps and then to 100 K, and relaxed it. r²SCAN at 500 eV (PAW, Γ point, dipole correction) then relaxed it for up to 12 steps, towards 0.12 eV/Å. Atoms tagged 0 stayed where the potentials put them, and those tagged 2 moved as one body. The undoped stacks' and crystalline oxides' values were calculated beforehand in the DFT code, with the same PAW files. A threshold shift is the vacuum step of a blank, which is the same stack with a layer of HfO₂, less this stack's.", "check_against_measurements": "This method missed its check: for six elements, differences between mean shifts were 0.32 V off, where 0.25 was allowed and predicting no change gives 0.44. That supports a large change's direction, and not its size. The other quantities are unchecked. Measured with Al alone, in other stacks: +40 mV for each 10¹⁴/cm² (Suarez-Segovia et al., IEEE Electron Device Letters), and +0.12 V for 0.56 nm of its oxide (Zheng et al., IEEE Transactions on Electron Devices, 2022). No measured shift was compared for Ga.", "limits": "There is no silicon channel, gate metal or fixed charge, and the layer was put at the interface by hand. The potentials have no explicit long-range electrostatics. PET-MAD's energies favour large dipoles more than r²SCAN's do, so it probably exaggerates differences between layers. The slab's free faces can set its gap. The melt's height is fixed by an assumed volume for each oxide, which the added thickness mostly repeats.", "note": "This is one small glass. Its step scatters from glass to glass by 0.6 to 1.2 V, depending on the layer, so only the mean of many is a prediction. A state's shares are as the DFT code divides it among the atoms, and another division would give other shares.", "zero_of_the_shifts": "The blank only adds HfO₂ to HfO₂, which should shift nothing, yet its vacuum step lies 0.26 ± 0.05 V from that of the stack with no layer, for an unknown cause. So the zero of these shifts is unsure by about that much, and those from the blank were mostly more negative than the measured ones.", "threshold_shift_of_all_cells_V": {"mean": 0.193, "standard_error": 0.076, "cells": 128, "mean_from_the_stack_with_no_layer": 0.458}, "r2SCAN": {"vacuum_step_hafnia_less_silica_eV": -1.187, "slab_gap_eV": 3.853, "highest_filled_state_shares": {"O": 0.96, "Si": 0.01, "Hf": 0.03, "Ga": 0.0, "Al": 0.0}, "lowest_empty_state_shares": {"O": 0.41, "Si": 0.0, "Hf": 0.58, "Ga": 0.0, "Al": 0.01}, "threshold_shift_V": -0.674, "largest_force_left_eV_per_angstrom": 0.119, "dopants": {"Al": {"effective_coordination_number": 3.77, "oxygen_bond_angstrom": 1.752, "share_of_its_oxygens_on_Si": 0.45, "share_of_its_oxygens_on_Hf": 0.55}, "Ga": {"effective_coordination_number": 4.41, "oxygen_bond_angstrom": 1.887, "share_of_its_oxygens_on_Si": 0.22, "share_of_its_oxygens_on_Hf": 0.89}}, "Si_O_Si_bridges": 42, "oxygens_on_one_Si": 12, "O_O_bonds": 0}, "structure_from_the_learned_potentials": {"cell_angstrom": [10.5, 10.5, 28.0], "elements": "O O O O Si O Si O O O O O Si O O Si Si Si O Si Si O O O Si O Si O O Si O O O Si O O O O O Si Si O O Si O O O O O Si Si O O O O O O Si Si O Si O O O Si Si O O Si O O Si O Hf Hf O O O O O O O O O O O O Hf O O Hf Hf O O O Hf Hf O O Hf O Hf Hf O Hf Hf Hf Hf O O Hf O Hf O O O O O O O O O O Hf O O O O Hf Hf Hf Hf O O O O Hf O Hf O O Hf O O O O O O O O Ga Al O O O Al Ga Al O Al Al O O Al", "tags": "01001111001000010100011011110001001000001110110010001011111100011010110121211222221112211222122211121112112111222212111121112122211212222221211111111111111111111111", "positions_angstrom": [[7.958, 3.794, 7.5], [7.809, 6.69, 9.742], [5.118, 6.359, 5.2], [9.864, 5.05, 5.95], [2.899, 9.691, 9.454], [0.933, 1.512, 12.11], [0.901, 1.393, 10.46], [6.689, 6.922, 12.128], [9.252, 0.925, 7.652], [0.346, 1.408, 5.519], [4.065, 2.509, 14.406], [6.62, 9.999, 7.514], [1.799, 3.466, 8.463], [5.679, 4.941, 7.289], [5.818, 0.955, 5.341], [0.086, 7.269, 11.786], [1.825, 1.175, 6.196], [6.366, 6.9, 10.472], [1.164, 7.209, 6.407], [4.845, 2.131, 5.892], [5.746, 4.946, 5.656], [5.981, 3.635, 9.536], [2.171, 0.582, 9.851], [1.703, 10.051, 6.202], [0.182, 1.632, 13.576], [5.132, 5.911, 10.173], [8.086, 2.808, 12.972], [4.232, 3.863, 11.624], [5.318, 7.782, 7.53], [0.31, 5.913, 6.981], [3.46, 8.271, 5.855], [1.488, 6.584, 12.101], [8.858, 8.914, 8.681], [5.643, 9.071, 8.463], [5.944, 8.455, 10.015], [2.117, 8.838, 8.28], [7.311, 4.863, 5.192], [4.976, 3.59, 5.14], [1.847, 2.175, 7.484], [2.095, 8.552, 6.682], [9.187, 7.423, 9.201], [10.435, 8.732, 12.524], [7.578, 0.392, 9.677], [9.296, 1.217, 6.022], [8.357, 8.549, 14.222], [3.283, 3.961, 9.116], [4.357, 10.012, 8.781], [9.771, 6.56, 8.007], [9.643, 2.874, 13.528], [6.4, 3.652, 7.973], [5.002, 7.804, 5.93], [8.697, 2.614, 5.446], [10.417, 7.56, 10.216], [8.28, 0.032, 5.473], [10.13, 0.458, 10.039], [5.66, 0.446, 11.433], [0.921, 2.872, 9.74], [8.983, 0.026, 8.968], [7.242, 0.482, 11.249], [0.555, 6.543, 14.553], [6.719, 10.214, 5.877], [3.318, 1.574, 5.618], [5.481, 2.404, 7.402], [8.088, 1.706, 11.8], [9.161, 9.496, 13.113], [8.514, 4.124, 6.004], [3.273, 9.019, 10.877], [6.064, 8.851, 5.252], [4.577, 4.304, 10.131], [7.921, 9.685, 12.059], [1.253, 4.799, 7.714], [1.921, 6.287, 13.659], [6.191, 2.399, 21.036], [6.304, 7.897, 17.628], [7.656, 2.396, 22.429], [7.828, 6.623, 16.853], [5.845, 3.616, 16.47], [0.938, 5.899, 21.04], [0.939, 9.404, 21.036], [0.941, 2.402, 21.046], [8.914, 9.412, 20.838], [3.702, 7.653, 22.795], [4.624, 0.669, 19.152], [0.587, 2.214, 17.711], [1.128, 1.627, 14.947], [6.508, 4.144, 22.858], [3.666, 9.413, 20.84], [0.196, 0.368, 16.879], [3.098, 10.39, 15.289], [3.701, 4.151, 22.806], [5.078, 7.647, 21.33], [7.661, 5.896, 22.428], [10.305, 6.262, 17.135], [1.264, 7.652, 22.848], [8.917, 2.4, 20.847], [5.072, 0.649, 21.328], [1.977, 3.185, 18.682], [2.831, 7.525, 16.643], [7.13, 1.739, 18.508], [10.322, 0.652, 21.331], [4.812, 9.201, 17.141], [6.279, 5.446, 15.694], [3.583, 9.424, 18.708], [6.514, 7.647, 22.854], [3.75, 6.046, 18.68], [3.894, 8.609, 15.261], [7.661, 9.401, 22.425], [5.219, 2.391, 18.087], [9.816, 0.338, 18.92], [2.488, 4.797, 13.778], [2.411, 5.899, 22.425], [6.188, 9.398, 21.04], [2.409, 2.4, 22.434], [8.948, 4.151, 22.802], [10.482, 4.034, 19.285], [1.257, 0.649, 22.857], [2.222, 4.959, 18.055], [2.441, 7.62, 19.166], [10.164, 7.799, 19.187], [4.6, 4.052, 19.134], [8.948, 0.648, 22.803], [8.11, 4.23, 18.275], [1.747, 9.883, 17.892], [8.887, 6.01, 18.62], [6.505, 0.649, 22.854], [9.382, 6.361, 12.239], [3.699, 0.652, 22.802], [1.26, 4.153, 22.86], [10.326, 7.652, 21.326], [9.08, 2.544, 18.584], [9.42, 7.055, 15.453], [10.325, 4.149, 21.334], [7.629, 7.564, 19.159], [8.915, 5.902, 20.842], [8.953, 7.653, 22.796], [3.668, 5.897, 20.842], [2.41, 9.404, 22.424], [3.666, 2.404, 20.848], [5.073, 4.146, 21.333], [7.976, 5.855, 14.496], [6.19, 5.895, 21.043], [1.142, 7.774, 17.625], [4.949, 7.786, 19.233], [3.217, 2.271, 17.2], [5.23, 6.122, 17.322], [5.87, 7.59, 15.318], [7.611, 4.134, 12.242], [2.997, 7.431, 13.987], [10.272, 8.879, 16.392], [5.819, 1.126, 16.312], [8.792, 9.166, 18.993], [4.703, 9.541, 11.676], [8.922, 1.36, 16.68], [9.732, 0.307, 13.843], [5.078, 9.065, 13.303], [7.929, 5.697, 12.741], [6.58, 8.118, 13.673], [5.718, 2.438, 15.121], [7.609, 9.546, 17.555], [7.334, 0.694, 17.064], [3.988, 4.052, 13.346], [5.329, 4.892, 14.119], [7.103, 2.357, 14.147], [2.906, 1.609, 15.446]]}, "structure_after_r2SCAN": {"cell_angstrom": [10.5, 10.5, 28.0], "elements": "O O O O Si O Si O O O O O Si O O Si Si Si O Si Si O O O Si O Si O O Si O O O Si O O O O O Si Si O O Si O O O O O Si Si O O O O O O Si Si O Si O O O Si Si O O Si O O Si O Hf Hf O O O O O O O O O O O O Hf O O Hf Hf O O O Hf Hf O O Hf O Hf Hf O Hf Hf Hf Hf O O Hf O Hf O O O O O O O O O O Hf O O O O Hf Hf Hf Hf O O O O Hf O Hf O O Hf O O O O O O O O Ga Al O O O Al Ga Al O Al Al O O Al", "tags": "01001111001000010100011011110001001000001110110010001011111100011010110121211222221112211222122211121112112111222212111121112122211212222221211111111111111111111111", "positions_angstrom": [[7.958, 3.794, 7.5], [7.785, 6.698, 9.674], [5.118, 6.359, 5.2], [9.864, 5.05, 5.95], [2.893, 9.69, 9.446], [0.93, 1.479, 12.068], [0.904, 1.384, 10.424], [6.677, 6.834, 12.042], [9.252, 0.925, 7.652], [0.346, 1.408, 5.519], [4.01, 2.421, 14.232], [6.62, 9.999, 7.514], [1.799, 3.466, 8.463], [5.679, 4.941, 7.289], [5.818, 0.955, 5.341], [0.117, 7.262, 11.737], [1.825, 1.175, 6.196], [6.346, 6.866, 10.408], [1.164, 7.209, 6.407], [4.845, 2.131, 5.892], [5.746, 4.946, 5.656], [5.99, 3.631, 9.53], [2.184, 0.593, 9.817], [1.703, 10.051, 6.202], [0.146, 1.59, 13.503], [5.102, 5.905, 10.089], [8.113, 2.805, 12.872], [4.21, 3.834, 11.548], [5.318, 7.782, 7.53], [0.31, 5.913, 6.981], [3.46, 8.271, 5.855], [1.498, 6.515, 11.993], [8.858, 8.914, 8.681], [5.643, 9.071, 8.463], [5.912, 8.45, 10.028], [2.117, 8.838, 8.28], [7.311, 4.863, 5.192], [4.976, 3.59, 5.14], [1.847, 2.175, 7.484], [2.095, 8.552, 6.682], [9.185, 7.428, 9.188], [10.489, 8.71, 12.506], [7.576, 0.42, 9.624], [9.296, 1.217, 6.022], [8.324, 8.494, 14.087], [3.291, 3.95, 9.06], [4.357, 10.012, 8.781], [9.771, 6.56, 8.007], [9.649, 2.863, 13.476], [6.4, 3.652, 7.973], [5.002, 7.804, 5.93], [8.697, 2.614, 5.446], [10.429, 7.587, 10.179], [8.28, 0.032, 5.473], [10.147, 0.433, 10.012], [5.689, 0.418, 11.405], [0.919, 2.876, 9.735], [8.988, 0.022, 8.955], [7.264, 0.45, 11.198], [0.572, 6.483, 14.429], [6.719, 10.214, 5.877], [3.318, 1.574, 5.618], [5.481, 2.404, 7.402], [8.143, 1.629, 11.782], [9.162, 9.447, 13.018], [8.514, 4.124, 6.004], [3.26, 9.006, 10.856], [6.064, 8.851, 5.252], [4.568, 4.292, 10.075], [7.976, 9.617, 11.906], [1.253, 4.799, 7.714], [1.913, 6.171, 13.548], [6.048, 2.36, 20.762], [6.25, 7.836, 17.418], [7.513, 2.358, 22.154], [7.814, 6.605, 16.648], [5.728, 3.512, 16.306], [0.795, 5.861, 20.765], [0.795, 9.365, 20.762], [0.798, 2.364, 20.772], [8.771, 9.374, 20.564], [3.559, 7.614, 22.521], [4.528, 0.594, 18.908], [0.499, 2.145, 17.544], [1.089, 1.534, 14.862], [6.365, 4.106, 22.584], [3.522, 9.375, 20.565], [0.099, 0.312, 16.657], [3.085, 10.291, 15.028], [3.557, 4.112, 22.531], [4.935, 7.609, 21.055], [7.518, 5.857, 22.153], [10.279, 6.187, 16.936], [1.12, 7.613, 22.574], [8.773, 2.361, 20.572], [4.929, 0.611, 21.054], [1.914, 3.121, 18.45], [2.907, 7.432, 16.602], [7.054, 1.664, 18.273], [10.179, 0.614, 21.056], [4.8, 9.179, 16.903], [6.298, 5.309, 15.58], [3.504, 9.35, 18.443], [6.37, 7.608, 22.58], [3.631, 6.024, 18.374], [3.91, 8.535, 15.078], [7.518, 9.362, 22.151], [5.138, 2.328, 17.9], [9.723, 0.277, 18.665], [2.404, 4.657, 13.665], [2.267, 5.861, 22.151], [6.045, 9.36, 20.765], [2.266, 2.362, 22.159], [8.805, 4.112, 22.528], [10.315, 4.042, 19.013], [1.113, 0.61, 22.583], [2.112, 4.886, 17.809], [2.298, 7.578, 18.99], [10.073, 7.765, 18.918], [4.468, 4.0, 18.878], [8.804, 0.61, 22.529], [8.004, 4.185, 17.864], [1.684, 9.834, 17.612], [8.832, 5.922, 18.373], [6.362, 0.611, 22.58], [9.373, 6.402, 12.177], [3.555, 0.614, 22.527], [1.117, 4.114, 22.586], [10.182, 7.613, 21.052], [8.976, 2.517, 18.303], [9.396, 6.977, 15.275], [10.181, 4.11, 21.06], [7.548, 7.511, 18.944], [8.772, 5.863, 20.568], [8.809, 7.614, 22.521], [3.525, 5.858, 20.568], [2.266, 9.365, 22.149], [3.522, 2.366, 20.573], [4.93, 4.107, 21.059], [7.972, 5.73, 14.347], [6.046, 5.856, 20.769], [1.082, 7.728, 17.414], [4.83, 7.741, 18.967], [3.136, 2.173, 17.003], [5.249, 6.02, 17.162], [5.849, 7.476, 15.169], [7.711, 4.089, 12.027], [3.037, 7.254, 13.902], [10.209, 8.809, 16.16], [5.744, 1.041, 16.074], [8.7, 9.108, 18.726], [4.755, 9.483, 11.554], [8.836, 1.327, 16.431], [9.681, 0.274, 13.766], [5.101, 8.978, 13.178], [7.951, 5.636, 12.605], [6.577, 8.01, 13.567], [5.652, 2.376, 14.936], [7.556, 9.49, 17.28], [7.259, 0.637, 16.823], [3.94, 3.99, 13.256], [5.285, 4.818, 14.018], [7.083, 2.44, 14.029], [2.879, 1.495, 15.279]]}, "run_times": ["melt and quench of 2 cells with the learned potential PET-MAD, 64 runs (164 atoms): 2,020 to 6,448 s each on 4 vCPUs (AMD EPYC, Intel Xeon).", "r²SCAN relaxation, 128 runs (164 atoms): 102 to 666 s each on 16 vCPUs (AMD EPYC, Intel Xeon).", "HSE06 single point, 4 runs (164 atoms): 408 to 1,128 s each on 16 vCPUs (AMD EPYC, Intel Xeon)."]}